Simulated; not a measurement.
{"film": "borosilicate glass with four B to 15 Si", "guest": "Cs", "method": "Plane-wave PAW DFT in our DFT code, at Γ, in fixed periodic cells with one added atom of the guest. Many starts were proposed by a learned potential, and r²SCAN found every structure here, with a cutoff of 330 eV, coarse grids and a held total spin. Energies are single points at those structures, with a free spin and the program's search for lower electronic states, in r²SCAN, r²SCAN+rVV10 and PBEsol at 570 eV, and in HSE06 and DD-PBE0 at 510 eV. (The cutoffs are smooth, and the program's warnings quote their upper ends, 10% higher.) Another method may prefer another site, spin or path than r²SCAN's. DD-PBE0 is PBE0 with 1/ε∞ of exact exchange, here 0.47. A full shell with a wide gap was tested for a magnetic state only in r²SCAN. There is no spin–orbit coupling, and no thermal or zero-point term. A cell's highest filled and lowest empty Kohn–Sham levels are given where they lie at the guest, shifted for its images, which can put them outside the gap.", "cells": "The film is modelled by 5 periodic cells, with no surface, which were chosen from 12 for a low energy and a wide gap. Each was built from chosen groups, with no dangling bond, by Wooten, Winer and Weaire's bond switching on our own rough springs, at a chosen 2.12 g/cm³, so its chemistry is assumed, and a deposited film has more defects. The learned potential PET-MAD-S 1.6 then relaxed each, with or without a brief anneal, and kept whichever of 40 or more local disturbances lowered it, and r²SCAN+rVV10 relaxed it to zero stress. This record uses 2 of them.", "check_against_measurements": "We found no measured energy of solution or charge level to check these against. Ten ions' bonds in silica, two silicate glasses and As₂Se₃ were a mean of 3.7% from those in X-ray absorption, and mostly too long, which missed our mark of 3%. The measured ions have compensating charges nearby, which these lack, and six are in a glass of another composition.", "known_errors": "Cells scatter by a median 0.14 eV, and in 10 trials another seed's first search moved the stablest energy by a mean of 0.15 eV (each about 6% of a typical one), and at worst by 0.65 eV. In cells four times as large, 9 energies at charge +1 moved by a mean of 0.02 eV (about 1%), 16 at +2 by 0.10 eV (2%), and 10 at higher charges by 0.25 eV (5%), and at worst by 0.53 eV. About a tenth of charged sites have a potential that is centred away from the guest, and can be further off. VASP's r²SCAN, at the same structures, differed from 21 energies of solution by a mean of 0.04 eV (1.5%). A search twice as hard found a site over 0.1 eV lower for 16 of 81 charges, and ended that much higher for 3. Real films have rarer and deeper sites, and other defects, than a few small cells do, and their density may differ.", "film_alone": {"atoms_in_a_cell": {"Si": 30, "B": 8, "O": 72}, "density_g_per_cm3": 2.11, "r²SCAN_permittivity_at_Γ_as_a_median_of_three_cells": {"static": 3.62, "optical": 2.11}, "gap_at_Γ_eV": {"r²SCAN": 6.36, "r²SCAN+rVV10": 6.22, "PBEsol": 5.68, "HSE06": 7.48, "DD-PBE0": 10.54}}, "definitions": "An energy of solution is that of moving one atom from its own crystal (bcc Cs, relaxed in each semilocal method on a dense mesh), or from the vacuum, to the lowest site found in a cell. Any electrons go to or from the middle of that method's gap. A real contact sets another Fermi level, and each eV higher adds the charge × 1 eV, so a negative energy needn't mean that the metal dissolves. A charge is the whole cell's, and needn't be the guest's oxidation state. Its images are corrected by Kumagai and Oba's scheme. Charges from 0 to +1 were tried. A learned potential relaxed over 100 starts in a cell, in its voids and its bonds, and at each charge r²SCAN relaxed the lowest few and some others. The guest replaces no atom, so a slow reaction with the film could end lower. A charge has values only if r²SCAN leaves no loose electron, hole or spin in the film in at least half of the cells, though the film's own bonds may take up or give a pair of electrons. A level under 0 or over the gap lies in a band. Two of the film's atoms count as bonded up to 0.33 Å over their covalent radii's sum, unless both are Si, Ge, B or P and they share two or more N, O or C neighbours. A bond is listed as broken or made only if their distance also changes by over 0.5 Å, and a metal's contacts with metals, Si or Ge aren't listed.", "stablest_charge_at_mid-gap": {"r²SCAN": "+1", "r²SCAN+rVV10": "+1", "PBEsol": "+1", "HSE06": "+1", "DD-PBE0": "+1"}, "its_mean_energy_of_solution_eV": {"from_its_crystal": {"r²SCAN": -2.65, "r²SCAN+rVV10": -2.95, "PBEsol": -2.35}, "from_the_free_atom": {"r²SCAN": -3.32, "r²SCAN+rVV10": -3.72, "PBEsol": -3.12, "HSE06": -3.33, "DD-PBE0": -3.81}}, "references'_moments_μB": {"the_free_atom": 1.0}, "methods_agree_on": {"the_sign_from_its_crystal": true, "the_sign_from_the_free_atom": true}, "by_charge": {"+1": {"mean_from_its_crystal_eV": {"r²SCAN": -2.65, "r²SCAN+rVV10": -2.95, "PBEsol": -2.35}, "mean_from_the_free_atom_eV": {"r²SCAN": -3.32, "r²SCAN+rVV10": -3.72, "PBEsol": -3.12, "HSE06": -3.33, "DD-PBE0": -3.81}, "r²SCAN_lowest_sites": {"cell 1": {"from_its_crystal_eV": -2.59, "charge_correction_in_that_eV": 0.53, "film's_bonds_changed": "none", "neighbours_Å": "O 3.27, O 3.28, O 3.33, O 3.40, O 3.48, O 3.62, O 3.65", "guest's_Bader_charge_e": 0.94, "cell's_moment_μB": 0, "atoms_within_3.6_Å_of_the_guest_xyz": "O -1.91 -0.57 -2.59; O 0.26 3.08 1.12; O 2.06 -1.84 -1.86; O -0.39 -2.62 -2.13; O -3.19 1.21 0.70"}, "cell 2": {"from_its_crystal_eV": -2.7, "charge_correction_in_that_eV": 0.51, "film's_bonds_changed": "none", "neighbours_Å": "O 3.11, O 3.15, O 3.18, O 3.19, O 3.32, O 3.44, O 3.46, O 3.50, O 3.66", "guest's_Bader_charge_e": 0.93, "cell's_moment_μB": 0, "atoms_within_3.6_Å_of_the_guest_xyz": "O -1.40 0.44 -2.75; O 2.03 -1.99 1.35; O 2.56 0.87 -1.68; O -0.48 3.15 -0.06; O -2.53 -2.15 -0.10; O -0.54 2.42 2.38; O 1.35 -3.08 -0.83; O -1.88 0.25 2.94"}}}}, "charges_with_no_value": {"0": "In r²SCAN an electron lies in the film, away from the guest, in most or all of the cells."}, "run_times": ["the guest's starting places, by geometry alone, 2 runs: 11 to 16 s each on 4 vCPUs (AMD EPYC 9755).", "relaxations with a learned potential, and not DFT, 8 runs (111 atoms): 7 to 40 s each on one shared H100.", "relaxations at each charge, in r²SCAN at the searches' cutoff, in our DFT code, 2 runs (111 atoms): 49 to 58 s each on one H100.", "single points in r²SCAN, then r²SCAN+rVV10, then PBEsol, with the search for lower states, in our DFT code, 4 runs (110 to 111 atoms): 58 to 119 s each on 8 vCPUs (AMD EPYC, AMD EPYC 9755).", "single points in HSE06, then DD-PBE0, with the search for lower states, in our DFT code, 2 runs (110 atoms): 16 to 19 s each on one H200.", "single points in HSE06, then DD-PBE0, with the search for lower states, in our DFT code, 2 runs (111 atoms): 17 to 21 s each on one H100.", "relaxations of the film with the guest taken out, in r²SCAN at the searches' cutoff, in our DFT code, 2 runs (110 atoms): 106 to 123 s each on 4 vCPUs (AMD EPYC 9755).", "the free atom in r²SCAN, in our DFT code (1 atoms): 30 s on 8 vCPUs (AMD EPYC).", "the free atom in r²SCAN+rVV10, in our DFT code (1 atoms): 37 s on 8 vCPUs (AMD EPYC).", "the free atom in PBEsol, in our DFT code (1 atoms): 22 s on 8 vCPUs (AMD EPYC).", "the free atom in HSE06, in our DFT code (1 atoms): 32 s on 8 vCPUs (AMD EPYC).", "the free atom in DD-PBE0, in our DFT code (1 atoms): 45 s on 8 vCPUs (AMD EPYC).", "the guest's own crystal, relaxed in r²SCAN, in our DFT code (1 atoms): 26 s on 8 vCPUs (AMD EPYC).", "the guest's own crystal, relaxed in r²SCAN+rVV10, in our DFT code (1 atoms): 19 s on 8 vCPUs (AMD EPYC).", "the guest's own crystal, relaxed in PBEsol, in our DFT code (1 atoms): 12 s on 8 vCPUs (AMD EPYC)."]}